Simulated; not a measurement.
{"formula": "BaIrO5", "space_group": "P-1", "property": "refractive index and optical absorption", "method": {"name": "r²SCAN by independent particles, moved to HSE06's gap, without excitons, local fields, phonons or spin–orbit coupling", "program": "dft", "known_error": "We have no test on magnets, and in our tests on 54 other crystals with direct gaps over 1.2 eV, it missed the refractive index measured below the gap by 3% on average."}, "notes": ["Spin–orbit coupling, which is left out, may change the gap and this spectrum.", "The onsets share the error of HSE06's gap. We have no test on such magnets, and in our tests on 44 magnetic insulators of 3d metals HSE06 missed the measured gap by 0.7 eV on average.", "The remaining notes are on the crystal's structure and ground state.", "The ground state's two gaps alone don't show whether spin–orbit coupling has inverted the bands.", "r²SCAN can choose the wrong magnetic order, or give one to a crystal that really has none."], "caution": "Some of these results are doubtful; see the notes after them.", "values": {"refractive_index_at_long_wavelengths": 3.12, "electronic_permittivity": 9.77, "refractive_index_at_589_nm": 3.64, "refractive_index_at_589_nm_by_polarisation": {"at 21° from a": 2.77, "at 33° from b": 3.25, "at 36° from c": 4.87}, "birefringence_at_long_wavelengths": 0.581, "birefringence_at_589_nm": 2.092, "abbe_number": null, "onset_of_direct_absorption_at_1_per_μm_eV": 1.53, "onset_above_band_gap_eV": 0.08, "onset_of_direct_absorption_at_10_per_μm_eV": 1.66, "direct_absorption_at_589_nm_per_μm": 30, "efficiency_of_an_ideal_solar_cell_0.5_μm_thick_by_direct_absorption_percent": 29.4}, "structure": {"cell": {"a": 4.829, "b": 5.958, "c": 6.913, "alpha": 78.86, "beta": 83.51, "gamma": 89.91}, "sites": [["Ba", "2i", 0.1154, 0.2105, 0.1823], ["Ir", "2i", 0.4539, 0.6832, 0.3132], ["O", "2i", 0.1787, 0.7108, 0.1503], ["O", "2i", 0.2614, 0.8355, 0.4815], ["O", "2i", 0.2837, 0.396, 0.4865], ["O", "2i", 0.343, 0.0675, 0.8244], ["O", "2i", 0.3587, 0.5126, 0.8224]], "relaxed_in": "r²SCAN", "starting_structure": "a calculated one from the Alexandria database"}, "ground_state": {"method": "r²SCAN", "program": "dft", "energy_above_hull_meV_per_atom": 127, "magnetic_order": "antiferromagnetic"}, "notes_on_the_results": {"notes": ["Every transition is moved up by 1.29 eV, which makes the least direct gap 1.53 eV, as in HSE06. The band gap in HSE06 is 1.45 eV, and without phonons nothing is absorbed between the two.", "The transition across r²SCAN's least direct gap is weak: its Kane energy 2|p|²/m is 0.06 eV, as a mean over polarisations. No transition at that point up to 3.0 eV higher has a mean Kane energy of 1 eV.", "The polarisations' onsets lie close together: their spread, from where one reaches 1 per μm to where all do, is 0.05 eV.", "Up to 9 eV, the mean ε₂, smoothed, has peaks of 10 at 2.2 eV, 14 at 3.5 eV and 4.7 at 8.0 eV.", "Light of 589 nm lies above the direct gap, so the index there is the real part of a complex one, which we haven't tested and which can change fast with the wavelength. The mean index doesn't rise from 656 nm to 486, where it is 3.71 and 3.38, so it has no Abbe number.", "The mean indices, the absorption, its onsets and the efficiency are from n and k averaged over the three principal polarisations, whose permittivities are the eigenvalues of the complex tensor. The electronic permittivity is the mean of those eigenvalues in the static limit, and so needn't be the mean index squared. At 589 nm the three polarisations have indices of 2.93, 3.12 and 4.88, and coefficients 4πk/λ of 20, 7.5 and 61 per μm. The principal polarisations aren't all linear here, so their indices differ from those of linear ones, which give the birefringence. Where the polarisations differ much, a real film or powder can be far from their mean, depending on its grains' size and orientation.", "Sunlight (AM1.5G) offers 30.8 mA/cm² above the band gap of 1.45 eV, of which a film 500 nm thick on a mirror, with no reflection at its front, absorbs 27.8 by direct transitions. With only the radiative loss of a perfect absorber with that gap, a film's efficiency would be 29.4%. That is as uncertain as the absorption near the edge.", "The shift exceeds the gap that it corrects, so the strength of the absorption near the edge is uncertain. Where that absorption is strong, the index is uncertain too, even at long wavelengths. In a magnet one shift for all transitions is crude, and those within an ion's own shell, which colour many such crystals, are missing. If p, d or f levels of Ir form a band edge, spin–orbit coupling mixes them, which can brighten a weak or forbidden transition, though not one that parity forbids.", "HSE06 can hold up moments and open a false gap in a compound of a 4d or 5d metal that is really a metal, as many ruthenates and molybdates are.", "The remaining notes are on the crystal's structure and ground state.", "In r²SCAN, a gap as narrow as this crystal's is often half the real one, or less."]}, "run_times": {"this_property": ["HSE06 single point with band energies (28 atoms, 3×3×3 k-mesh, bands at 8 k-points, spin-polarised): 2.0 min on 16 vCPUs (AMD EPYC).", "r²SCAN single point with independent-particle optics, 2 runs (28 atoms, 120 k-points, spin-polarised): 59 s (1 k-point for the optics, 73 empty bands) and 43 min (124 empty bands) on 16 vCPUs (AMD EPYC).", "Together these used 12 vCPU-hours."]}}